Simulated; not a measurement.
{"formula": "ScZrFe10", "space_group": "Pmmm", "property": "magnetocrystalline anisotropy and orbital moments", "method": {"name": "r²SCAN with spin–orbit coupling, in the projected form, by second variation, summed by tetrahedra, without the spins' canting", "program": "dft", "known_error": "On 20 ferromagnetic metals in our tests, given their measured structures and orders, it had the measured easy direction for 16 and the anisotropy constant within a factor of two for 10, but another order can reverse its sign. r²SCAN has no unique form for spins that can tilt. On 60 random magnets with small cells, in the DFT code but with smearing, older PAW data and coarser k-meshes, the spin–orbit part in its multicollinear form, which we trust less, differed from the projected form's by a median of 21%, and had the other sign for 6."}, "notes": ["The anisotropy is for 0 K, and includes the dipolar energy. We haven't tested the orbital moments against measurements.", "An element's sites are numbered as they come in the structure.", "The remaining notes are on the crystal's structure and ground state.", "r²SCAN puts the magnetic metals Cr, Fe and Co too low in energy beside many of their compounds, so one that has been made can seem unstable, most of all where that element is among its competing phases.", "r²SCAN can give a metal moments that are too large, or that the real one lacks, and can choose the wrong order."], "caution": "Some of these results are doubtful; see the notes after them.", "values": {"anisotropy_constant_MJ_per_m3": 0.017, "anisotropy_energy_meV_per_magnetic_atom": 0.0017, "hard_axis": "a", "direction_is_clear_of_the_k_point_error": false, "spin_magnetisation_T": 1.59, "orbital_moments_μB": {"spins along c": {"Zr": -0.02, "Fe1": 0.042, "Fe2": 0.04, "Fe3": 0.046, "Fe4": 0.043, "Fe5": 0.046}, "spins along b": {"Zr": -0.02, "Fe1": 0.047, "Fe2": 0.048, "Fe3": 0.043, "Fe4": 0.046, "Fe5": 0.042}}}, "structure": {"cell": {"a": 3.982, "b": 4.915, "c": 8.513}, "sites": [["Sc", "1a", 0, 0, 0], ["Zr", "1g", 0, 0.5, 0.5], ["Fe", "1d", 0.5, 0, 0.5], ["Fe", "1f", 0.5, 0.5, 0], ["Fe", "2q", 0, 0, 0.3326], ["Fe", "2r", 0, 0.5, 0.166], ["Fe", "4v", 0.5, 0.2504, 0.2502]], "relaxed_in": "r²SCAN", "starting_structure": "a guess, made by putting other elements into a structure that a learned potential had relaxed, and scaling its cell"}, "ground_state": {"method": "r²SCAN", "program": "dft", "energy_above_hull_meV_per_atom": 95, "magnetic_order": "ferrimagnetic"}, "notes_on_the_results": {"notes": ["Spin–orbit coupling is added to the collinear state by second variation. In r²SCAN the spin moments within atomic spheres are Sc −0.52, Zr −0.67, Fe1 2.66, Fe2 2.63, Fe3 2.60, Fe4 2.61, Fe5 2.64 μB. The magnetic atoms are taken to be those of Fe1, Fe2, Fe3, Fe4 and Fe5.", "The easiest direction comes out as c. Spins along b cost 0.0017 meV per magnetic atom more, and along a, the hardest, 0.1390. The barrier between the first two is K = 0.017 MJ/m³, to within about 0.011 from the k-points and how they are summed. K is too near its error, so which direction is easier isn't settled.", "In meV per magnetic atom, the energy along b less that along c is made of +0.0008 from spin–orbit coupling in second variation with smearing, +0.0008 from removing the smearing and +0.0001 from the dipolar fields between the atoms (without a sample's shape). Half the change in each element's spin–orbit energy is Sc −0.0003, Zr +0.0017, Fe −0.0006. That splits what two elements cause together equally between them, and would add up to the first part if second order were exact. The shares leave out what removing the smearing adds, so they are at best a rough guide to which element causes the anisotropy.", "Orbital moments are means over a site's atoms, projected on orthogonalised (Löwdin) atomic orbitals, in second variation, and positive where parallel to the atom's spin.", "The anisotropy field 2|K|/M would be 0.0264 T and the hardness 0.09, but no field, magnetic hardness or energy product is given as a value, since K's sign isn't settled.", "The dipolar part is summed over the spin density of the run without spin–orbit coupling. It leaves out each atom's field on itself, taking an atom to be all the points that lie nearest to it.", "In its projected form, r²SCAN sees the spin density only along the direction that is being tested, so a tilt of the spins away from that direction has no exchange field. Symmetry lets the spins cant when they lie along some of these directions. The projected form leaves out the energy of that canting, which can exceed the whole anisotropy, and reverse its sign.", "The finest k-mesh has 2,048 points. The directions' energies are summed on it by tetrahedra, which have no smearing but converge more slowly with the k-mesh. The density, the spin and orbital moments and the elements' shares have a Gaussian smearing of 0.1 eV. The PAW data and the cutoff, of 561 eV, are the defaults of the DFT code."]}, "run_times": {"this_property": ["r²SCAN single point (12 atoms, 256 k-points, spin-polarised): 82 s on 8 vCPUs (Intel Xeon).", "NumPy and SciPy, dipolar sum over the spin density: 12 s on 8 vCPUs (Intel Xeon).", "r²SCAN single point with force-theorem magnetic anisotropy, continued from the converged state (12 atoms, 256 k-points, 2,048-point k-mesh for the non-self-consistent bands, spin-polarised): 9.7 min on 8 vCPUs (Intel Xeon).", "Together these used 90 vCPU-minutes."]}}